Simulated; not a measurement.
{"material": "amorphous Hf₇₇Ti₂₃ oxide", "family": "amorphous high-κ oxides", "design": {"base": "Hf", "second": "Ti", "second_percent": 23, "third": null, "third_percent": 0, "fourth": null, "fourth_percent": 0, "nitrogen": 0}, "nominal_atomic_percent": {"Hf": 25.67, "O": 66.67, "Ti": 7.67}, "method": "The learned potential PET-MAD-S 1.6 cooled 6 melts of about 102 atoms (starting temperature 4100 to 4400 K) at 91 to 97 K/ps, with its pressure corrected to DFT's, to 45% of their starting temperature, and then to 300 K in a few ps. r²SCAN+rVV10 then relaxed each glass's atoms and volume at 0 K. Springs kept the hot anions from pairing. So fast a quench leaves more disorder than a real glass has, and the composition may really crystallise or unmix. VASP then calculated the cells in r²SCAN+rVV10 at one k-point, without spin. A cell counts as relaxed if no force is over 0.15 eV/Å. A learned potential proposes how the ions follow a strain or a field, and directions in which it slides are pinned. That can leave one cell's modulus a fifth too high. The moduli are Voigt's averages, an upper bound. Neighbours are counted within 1.32 times the cation's usual distance to its three nearest anions, and their means are over the cations. The mean bond length averages each kind of bond's median. The formation energy is from the elements' crystals and molecules, whose runs had their own cutoff and k-meshes, with no correction. The electrons' responses are plain r²SCAN's. The spectrum is of independent electrons on a finer mesh, with the empty bands raised by HSE06's shift. Tauc's line is fitted where α is 30,000 to 200,000 per cm, and no gap is given where it ends well below the cells' lowest transitions. The index is at 633 nm, from ε∞ in a finite field, with that spectrum's dispersion.", "check_against_measurements": {"summary": "Against measurements on dense films and bulk glasses of oxides and oxynitrides, this method's mean error, and its root-mean-square error in a change, were: density 1% low and 5% (45 cases); Young's modulus 18% low and 21% (29 cases); index 1% high and 3% (34 cases); dielectric constant κ 3% low and 37% (76 cases); Tauc gap 13% low and 23% (31 cases, and 1 with no value). Over amorphous materials of all sorts, they were 1% high and 2% for 50 bond lengths, and 1% high and 13% for 53 coordination numbers. No formation energy or thermal conductivity was compared.", "properties": {"density": {"bar": "met", "least_change_taken_as_resolved": "12%"}, "Young's modulus": {"bar": "missed, with an error in a change of 21% (23% among films), against a bar of 11% and 64% for predicting no change", "least_change_taken_as_resolved": "26%"}, "refractive index": {"bar": "missed, with an error in a change of 4.1% among films, against a bar of 3.5% and 19% for predicting no change", "least_change_taken_as_resolved": "7%"}, "dielectric constant κ": {"bar": "missed, with an error in a change of 37% (45% among films), against a bar of 15% and 90% for predicting no change", "least_change_taken_as_resolved": "57%"}, "Tauc gap": {"bar": "missed, with an error in a change of 23%, against a bar of 9% and 39% for predicting no change", "least_change_taken_as_resolved": "26%"}, "mean bond length": {"bar": "missed, with an error in a change of 2.7% among films, against a bar of 2% and 22% for predicting no change", "least_change_taken_as_resolved": "4%"}, "mean coordination number": {"bar": "missed, with an error in a change of 13% (15% among films), against a bar of 10% and 69% for predicting no change", "least_change_taken_as_resolved": "17%"}}}, "density_g_per_cm3": {"mean": 8.39, "standard_error": 0.061, "cells": 6}, "youngs_modulus_gpa": {"mean": 146.527, "standard_error": 6.443, "cells": 6}, "refractive_index": {"mean": 2.181, "standard_error": 0.01, "cells": 4}, "static_dielectric_constant": {"mean": 21.722, "standard_error": 0.887, "cells": 4}, "tauc_gap_ev": {"mean": 4.236, "standard_error": 0.109, "cells": 4}, "mean_coordination": {"mean": 6.31, "standard_error": 0.056, "cells": 6}, "mean_bond_length_angstrom": {"mean": 2.077, "standard_error": 0.003, "cells": 6}, "formation_energy_ev_per_atom": {"mean": -3.638, "standard_error": 0.006, "cells": 6}, "reuss_lower_bound_on_youngs_modulus_gpa": 128.166, "neighbours": {"Hf": {"O": {"number": 6.564, "median_distance_angstrom": 2.11}}, "O": {"Hf": {"number": 2.522, "median_distance_angstrom": 2.11}, "Ti": {"number": 0.633, "median_distance_angstrom": 1.945}}, "Ti": {"O": {"number": 5.468, "median_distance_angstrom": 1.945}}}, "spectrum": {"note": "Near and below the gap it includes the defect states that so fast a quench leaves.", "photon_energy_ev": [3.2, 3.7, 4.2, 4.7, 5.2, 5.7, 6.2, 6.7, 7.2], "epsilon_2": [0.0, 0.0, 0.01, 0.315, 1.104, 1.998, 2.476, 2.94, 3.84]}, "notes_on_the_results": {"remarks": ["HSE06's highest filled and lowest empty levels at Γ, which may be a defect's, lie 4.45, 4.13, 4.34, 3.95 eV apart in the cells. It puts the six levels on each side of the gap 1.23 eV further apart, on average, than r²SCAN does.", "Tauc's line is fitted to the cells' mean r²SCAN spectrum of independent electrons, raised by that much, where α is 30,000 to 200,000 cm⁻¹. α first reaches 10,000 cm⁻¹ at 4.50 eV and 100,000 cm⁻¹ at 5.15 eV.", "The cells' own indices are 2.191, 2.159, 2.171, 2.202, and those cells' mean density is 8.452 g/cm³."]}, "run_times": ["melt and quench on the learned potential PET-MAD-S 1.6 (with VASP's single points, to correct its pressure), 5 runs (99 to 102 atoms): 3,957 to 6,307 s each on 4 vCPUs (AMD EPYC, Intel Xeon).", "r²SCAN+rVV10 relaxation in VASP, 6 runs (99 to 102 atoms): 513 to 1,749 s each on 16 vCPUs (AMD EPYC, Intel Xeon).", "r²SCAN response to a field in VASP, 4 runs (99 to 102 atoms): 1,125 to 2,092 s each on 16 vCPUs (AMD EPYC, Intel Xeon).", "r²SCAN+rVV10 force constants in VASP, 4 runs (99 to 102 atoms): 875 to 1,126 s each on 16 vCPUs (AMD EPYC).", "r²SCAN+rVV10 elastic constants in VASP, 6 runs (99 to 102 atoms): 1,048 to 4,682 s each on 16 vCPUs (AMD EPYC, Intel Xeon).", "HSE06 levels in VASP, 4 runs (99 to 102 atoms): 263 to 376 s each on 16 vCPUs (AMD EPYC).", "r²SCAN optical spectrum in VASP, 4 runs (99 to 102 atoms): 573 to 692 s each on 16 vCPUs (AMD EPYC, Intel Xeon).", "melt and quench on the learned potential PET-MAD-S 1.6 (102 atoms): 8,652 s on 4 vCPUs (AMD EPYC)."]}